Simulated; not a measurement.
{"formula": "TiAuAl", "space_group": "F-43m", "property": "refractive index and optical absorption", "method": {"name": "r²SCAN by independent particles, moved to HSE06's gap, without excitons, local fields, phonons or spin–orbit coupling", "program": "dft", "known_error": "In our tests on 54 crystals with direct gaps over 1.2 eV, it missed the refractive index measured below the gap by 3% on average, while Abbe numbers were about a quarter too high, and absorption near the edge was often only half the measured."}, "notes": ["The onsets share the error of HSE06's gap. In our tests on 150 semiconductors to which it gave 1 to 4 eV, HSE06 missed the measured gap by 0.3 eV on average, and was up to about 1 eV too narrow in ionic ones.", "The remaining notes are on the crystal's structure and ground state.", "In an intermetallic compound, boride, carbide or silicide of a transition metal, the gap in r²SCAN can be too wide as well as too narrow."], "caution": "Some of these results are doubtful; see the notes after them.", "structure": {"cell": {"a": 6.068}, "sites": [["Ti", "4a", 0, 0, 0], ["Au", "4c", 0.25, 0.25, 0.25], ["Al", "4b", 0.5, 0.5, 0.5]], "relaxed_in": "r²SCAN", "starting_structure": "a calculated one from the Alexandria database"}, "values": {"refractive_index_at_long_wavelengths": 4.59, "electronic_permittivity": 21.1, "refractive_index_at_589_nm": 5.08, "abbe_number": null, "onset_of_direct_absorption_at_1_per_μm_eV": 1.24, "onset_above_band_gap_eV": 0.18, "onset_of_direct_absorption_at_10_per_μm_eV": 1.47, "direct_absorption_at_589_nm_per_μm": 98, "efficiency_of_an_ideal_solar_cell_0.5_μm_thick_by_direct_absorption_percent": 26.6}, "ground_state": {"method": "r²SCAN", "program": "dft", "energy_above_hull_meV_per_atom": 42, "magnetic_order": "none"}, "notes_on_the_results": {"notes": ["Every transition is moved up by 0.21 eV, which makes the least direct gap 1.24 eV, as in HSE06. The band gap in HSE06 is 1.06 eV, and without phonons nothing is absorbed between the two.", "The transition across r²SCAN's least direct gap, at X, is allowed: its Kane energy 2|p|²/m is 1.09 eV, as a mean over polarisations. That is summed over the 2 transitions within about 0.03 eV of the lowest.", "Up to 8 eV, the mean ε₂, smoothed by 0.1 eV, has peaks of 52 at 1.9 eV, 12 at 4.3 eV, 14 at 5.1 eV and 11 at 6.2 eV.", "Light of 589 nm lies above the direct gap, so the index there is the real part of a complex one, which we haven't tested and which can change fast with the wavelength. The index doesn't rise from 656 nm to 486, where it is 6.29 and 2.71, so it has no Abbe number.", "Sunlight (AM1.5G) offers 45.1 mA/cm² above the band gap of 1.06 eV, of which a film 500 nm thick on a mirror, with no reflection at its front, absorbs 37.7 by direct transitions. With only the radiative loss of a perfect absorber with that gap, a film's efficiency would be 26.6%.", "Spin–orbit coupling, which is left out, narrows the least direct gap by 0.20 eV, and may move the onsets by as much.", "The remaining notes are on the crystal's structure and ground state.", "The crystal lies 42 meV per atom above another structure of this formula, one from the Materials Project in space group P6_3/mmc."]}, "run_times": {"this_property": ["HSE06 single point with band energies (3 atoms, 7×7×7 k-mesh, bands at 3 k-points): 13 s on 16 vCPUs (AMD EPYC).", "r²SCAN single point with independent-particle optics (3 atoms, 8×8×8 k-mesh, 34 bands, k·p interpolation between the k-points): 15 s on 4 vCPUs (AMD EPYC).", "r²SCAN single point with independent-particle optics (3 atoms, 8×8×8 k-mesh, 1 k-point for the optics, 10 empty bands): 5 s on 4 vCPUs (AMD EPYC).", "Together these used 4.8 vCPU-minutes."]}}